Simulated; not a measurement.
{"conductor": "NiSi (MnP type)", "space_group": "Pnma", "boundary": "(110) twin boundary", "disorientation_deg": 67, "guest": "Zn in place of Ni", "series": ["The resistance that guests add to the (110) twin boundary of NiSi (MnP type)", "The resistance that Zn adds to conductors' grain boundaries"], "method": "Landauer transmission at zero bias between two semi-infinite perfect crystals, from plane-wave PAW DFT in our DFT code, in r²SCAN, PBEsol and LAK (the meta-GGA of Lebeda, Aschebrock and Kümmel), all on one structure. The junction's potential comes from a slab of 138 atoms, with about 15 Å or more of each crystal, k-points that span 38 Å or more, a Gaussian smearing of 0.1 eV and no search for lower electronic states. Each crystal's potential comes from a bulk run of its own. The plane waves fade out smoothly around 480 eV in r²SCAN, 360 eV in PBEsol and 570 eV in LAK. The conductance per area, G, is averaged over the electrons' energies at 300 K, with the atoms at rest, and is summed over 1,093 inequivalent k-points in r²SCAN, which the program refined. With G₁ and G₂ the perfect crystals' ballistic conductances, the specific resistance is 1/G − (1/G₁ + 1/G₂)/2, a formula that takes the arriving electrons' directions to be randomised. 1 fΩ m² is 10⁻¹⁵ Ω m². Those sizes and methods are of the cell with 2.94 guests per nm². The clean boundary has the same cutoffs, in its own repeat.", "structure_found_by": "The clean boundary is flat, ordered and at 0 K. 999 trials on interatomic potentials, ranked by the learned potential PET-MAD, proposed its forms, at the crystal's own composition. r²SCAN relaxed the best in a periodic bicrystal, whose boundaries are about 13 Å apart, and this is the lowest that ended soundly, or the simplest that ties with it. It was then set between two perfect crystals at r²SCAN's lattice, which were held at the offset of that bicrystal's grains, and r²SCAN relaxed the 18 Å between them again, in a slab with about 7 Å or more of each. At 1.47 guests per nm², a learned potential proposed the guest's sites, r²SCAN relaxed 5 of them, and the lowest sound one was taken. Each denser cell starts from that site in a smaller repeat, with no new search, so it needn't be the lowest form at its coverage, and whether it would form wasn't calculated. Every cell was relaxed as a bicrystal with guests at one of its two boundaries, whose grains could part and slide, and then between perfect crystals as the clean one was. The guests are an ordered array, and not a random one. The dilute guest had no moment over 0.1 μB, so no cell has spin.", "tests": "On 15 ordered grain boundaries in 11 conductors, 25 Å of each crystal in the slab changed the resistance by at most 0.5%. Relaxing a region about 10 Å thicker around each of those boundaries changed its resistance by at most 2%. As a second code, SIESTA with TBtrans repeated 200 of our smaller ordered boundaries in PBEsol, on the same structures and by the same formula. Of those, 95 had a guest, and 183 were drawn at random. It gave no result on 2 more. Our DFT code's whole resistance differed from SIESTA's by a median 1.3%, and by at most 20%. In seven null tests, in which the guest was the host's own atom in a shaken supercell, the resistance came within 1.5% of the clean boundary's, and our margin for a real change is twice that. Without the refined run, what the guests add in the main method moved by a median 0.2% of the clean boundary's resistance, and by at most 3%, in 51 cells of 19 cases. A null test at copper's coherent twin was then 3.6% off, so without that run the margin is 7% at a boundary that reflects under a tenth.", "lab_check": "We found no usable measurement of what a known amount of an impurity adds to a boundary's resistance. On elemental metals' clean boundaries this method missed its lab check, as in earlier studies, since real polycrystals resisted up to several times as much.", "the_dilute_site": {"about": "In r²SCAN, PBEsol and RPBE, on r²SCAN's structures, scaled to each method's lattice, at a fixed length and at 0 K. A negative energy favours the boundary over the guest's lowest such site in the bulk. In 20 tests, twice the area moved such an energy by about 0.04 eV on average (3 to 6% of the mean size), and by 0.2 eV at most. The lab check above isn't of these energies.", "sort": "in place of Ni", "distance_from_the_boundary's_plane_A": 1.33, "segregation_energy_eV": {"r²SCAN": -0.55, "PBEsol": -0.5, "RPBE": -0.5}}, "by_coverage": [{"guests_per_nm2": 1.47, "guests'_spacing_along_their_rows_and_between_those_A": [8.3, 8.2], "doubts": ["Some of these results are doubtful; see the notes after them."], "results": {"r²SCAN": {"specific_resistance_fOhm_m2": 1.14, "conductance_per_fOhm_m2": 0.3586, "perfect_crystal's_ballistic_conductance_per_fOhm_m2": 0.605, "percent_of_channels_reflected": 40.8, "program's_estimate_of_the_k_sum's_error_in_the_conductance_percent": 0.7}, "PBEsol": {"specific_resistance_fOhm_m2": 1.11, "conductance_per_fOhm_m2": 0.3663, "perfect_crystal's_ballistic_conductance_per_fOhm_m2": 0.617, "percent_of_channels_reflected": 40.6, "program's_estimate_of_the_k_sum's_error_in_the_conductance_percent": 0.7}, "LAK": {"specific_resistance_fOhm_m2": 1.16, "conductance_per_fOhm_m2": 0.3538, "perfect_crystal's_ballistic_conductance_per_fOhm_m2": 0.599, "percent_of_channels_reflected": 40.9, "program's_estimate_of_the_k_sum's_error_in_the_conductance_percent": 0.7}}, "clean_boundary's_specific_resistance_fOhm_m2": {"r²SCAN": 1.17, "PBEsol": 1.15, "LAK": 1.19}, "added_resistance_fOhm_m2": {"r²SCAN": -0.03, "PBEsol": -0.04, "LAK": -0.03}, "added_as_percent_of_the_clean": {"r²SCAN": -3, "PBEsol": -3, "LAK": -3}, "agreement": "The change is within our margin of 3% in some of the methods.", "in_r²SCAN": {"guest's_neighbours_within_1.25_times_its_shortest_bonds_A": {"Si": [2.42, 2.42, 2.45, 2.53, 2.57, 2.92], "Ni": [2.59, 2.64, 2.68, 2.68, 2.69]}, "widening_over_the_clean_boundary_A": 0.07, "grains'_slide_from_the_start_A": 0.13, "largest_change_in_a_distance_under_3.5_A_from_the_start_A": 0.06, "guest's_Bader_charge_e": 0.22}, "notes_on_the_results": {"doubts": ["In r²SCAN and PBEsol and LAK this cell or the clean one lacks the second, refined self-consistent run, so their difference is less sure."]}}, {"guests_per_nm2": 2.94, "guests'_spacing_along_their_rows_and_between_those_A": [5.6, 6.1], "doubts": ["Some of these results are doubtful; see the notes after them."], "results": {"r²SCAN": {"specific_resistance_fOhm_m2": 1.16, "conductance_per_fOhm_m2": 0.3549, "perfect_crystal's_ballistic_conductance_per_fOhm_m2": 0.604, "percent_of_channels_reflected": 41.3, "program's_estimate_of_the_k_sum's_error_in_the_conductance_percent": 0.7}, "PBEsol": {"specific_resistance_fOhm_m2": 1.12, "conductance_per_fOhm_m2": 0.364, "perfect_crystal's_ballistic_conductance_per_fOhm_m2": 0.616, "percent_of_channels_reflected": 40.9, "program's_estimate_of_the_k_sum's_error_in_the_conductance_percent": 0.6}, "LAK": {"specific_resistance_fOhm_m2": 1.19, "conductance_per_fOhm_m2": 0.3499, "perfect_crystal's_ballistic_conductance_per_fOhm_m2": 0.599, "percent_of_channels_reflected": 41.6, "program's_estimate_of_the_k_sum's_error_in_the_conductance_percent": 0.6}}, "clean_boundary's_specific_resistance_fOhm_m2": {"r²SCAN": 1.17, "PBEsol": 1.15, "LAK": 1.19}, "added_resistance_fOhm_m2": {"r²SCAN": -0.01, "PBEsol": -0.02, "LAK": 0.0}, "added_as_percent_of_the_clean": {"r²SCAN": -1, "PBEsol": -2, "LAK": 0}, "agreement": "The change is within our margin of 3% in every method.", "in_r²SCAN": {"guest's_neighbours_within_1.25_times_its_shortest_bonds_A": {"Si": [2.43, 2.44, 2.46, 2.54, 2.58, 3.02], "Ni": [2.56, 2.64, 2.65, 2.71, 2.73]}, "widening_over_the_clean_boundary_A": 0.13, "grains'_slide_from_the_start_A": 0.37, "largest_change_in_a_distance_under_3.5_A_from_the_start_A": 0.29, "guest's_Bader_charge_e": 0.23}, "notes_on_the_results": {"doubts": ["From its start at the searched site the grains slid by 0.4 Å, and neighbours' distances changed by up to 0.3 Å. So the boundary has changed its form, and the added resistance includes that.", "In r²SCAN and PBEsol and LAK this cell or the clean one lacks the second, refined self-consistent run, so their difference is less sure."]}}], "the_boundary": {"about": "In r²SCAN, for the clean boundary in the periodic bicrystal. A bond joins unlike atoms within 2.94 Å. An atom is disturbed if its neighbours lie, as a root mean square, over a tenth of the shortest bond from their places in either grain.", "lattice_constants_A": [5.111, 3.345, 5.569], "energy_J_m2": 0.647, "excess_volume_A3_per_A2": -0.05, "repeat's_area_A2": 34.0, "the_boundary's_plane_is": "a glide plane", "disturbed_atoms_per_nm2": 35.3, "net_bonds_missing_per_nm2": 0.0, "shortest_distances_A": {"bicrystal": {"Ni–Ni": 2.6, "Ni–Si": 2.25, "Si–Si": 2.5}, "bulk": {"Ni–Ni": 2.64, "Ni–Si": 2.26, "Si–Si": 2.65}}}, "structure_at_2.94_guests_per_nm2": {"guest's_place_among_the_atoms_between_counted_from_0": 21, "repeat_in_the_plane_A": [[5.5689, 0.0, 0.0], [0.0, 6.1081, 0.0]], "lower_crystal": {"fills_the_heights_below_A": 3.453, "vectors_A": [[5.5689, 0.0, 0.0], [0.0, 6.1081, 0.0], [0.0, -1.8314, 2.7987]], "atoms_A": [["Ni", 8.01, 5.082, 5.574], ["Ni", 5.225, 6.239, 8.329], ["Ni", 5.906, 8.377, 9.729], ["Ni", 8.69, 7.22, 6.973], ["Si", 4.638, 5.814, 6.053], ["Si", 7.422, 5.507, 7.851], ["Si", 9.278, 7.645, 9.25], ["Si", 6.494, 7.952, 7.452]]}, "atoms_between_A": [["Si", 3.712, 5.209, 3.655], ["Ni", 0.34, 5.932, 4.139], ["Ni", 3.126, 2.951, 4.17], ["Si", 0.934, 3.683, 4.644], ["Si", 1.859, 1.236, 5.056], ["Ni", 5.227, 1.974, 5.517], ["Ni", 2.441, 5.095, 5.581], ["Si", 4.643, 5.83, 6.064], ["Si", 3.705, 3.368, 6.429], ["Ni", 0.344, 4.108, 6.914], ["Ni", 3.12, 1.11, 6.995], ["Si", 0.905, 1.832, 7.446], ["Si", 1.838, 5.522, 7.878], ["Ni", 2.421, 3.254, 8.344], ["Ni", 5.23, 0.124, 8.365], ["Si", 4.584, 3.993, 8.765], ["Si", 3.7, 1.558, 9.28], ["Ni", 0.314, 2.337, 9.721], ["Ni", 3.157, 5.434, 9.788], ["Si", 0.973, 0.051, 10.281], ["Si", 1.958, 3.667, 10.586], ["Zn", 5.18, 4.38, 11.244], ["Ni", 2.413, 1.452, 11.246], ["Si", 4.607, 2.02, 11.65], ["Si", 3.536, 5.838, 12.28], ["Ni", 3.061, 3.51, 12.573], ["Ni", 0.222, 0.334, 12.635], ["Si", 0.982, 2.495, 13.159], ["Si", 1.645, 4.914, 13.632], ["Ni", 5.106, 4.172, 13.964], ["Ni", 2.362, 0.946, 13.99], ["Si", 4.534, 0.32, 14.583], ["Si", 3.598, 2.715, 14.851], ["Ni", 0.274, 1.997, 15.398], ["Ni", 3.028, 4.968, 15.51], ["Si", 0.815, 4.231, 15.918], ["Si", 1.764, 0.586, 16.304], ["Ni", 5.136, 5.952, 16.816], ["Ni", 2.361, 2.829, 16.844], ["Si", 4.54, 2.109, 17.292], ["Si", 3.627, 4.532, 17.744], ["Ni", 0.253, 3.811, 18.186], ["Ni", 3.036, 0.688, 18.223], ["Si", 0.842, 6.068, 18.728], ["Si", 1.772, 2.403, 19.114], ["Ni", 5.139, 1.674, 19.58], ["Ni", 2.354, 4.666, 19.647], ["Si", 4.558, 3.926, 20.121], ["Si", 3.631, 0.267, 20.511], ["Ni", 0.256, 5.642, 21.001], ["Ni", 3.04, 2.514, 21.034], ["Si", 0.843, 1.789, 21.507]], "upper_crystal": {"fills_the_heights_above_A": 21.713, "vectors_A": [[-5.5689, 0.0, 0.0], [0.0, -6.1081, 0.0], [0.0, 1.8314, 2.7987]], "atoms_A": [["Ni", -2.532, 0.682, 18.236], ["Ni", 0.252, -0.475, 20.992], ["Ni", -0.428, -2.613, 22.391], ["Ni", -3.213, -1.456, 19.636], ["Si", 0.84, -0.05, 18.715], ["Si", -1.944, 0.257, 20.513], ["Si", -3.8, -1.881, 21.912], ["Si", -1.016, -2.188, 20.114]]}}, "run_times": ["r²SCAN relaxation between two leads, in our DFT code (92 atoms): 12 s on one H200.", "r²SCAN relaxation of a bicrystal and its third vector, in our DFT code (144 atoms): 234 s on 32 vCPUs (Intel Xeon).", "r²SCAN relaxation of a bicrystal and its third vector, in our DFT code (144 atoms): 18 s on one H200.", "r²SCAN relaxation between two leads, in our DFT code (184 atoms): 191 s on 32 vCPUs (AMD EPYC).", "r²SCAN transmission in our DFT code, 2 runs (138 to 276 atoms): 1,313 to 9,336 s each on 32 vCPUs (AMD EPYC, AMD EPYC 9755).", "PBEsol transmission in our DFT code, 2 runs (138 to 276 atoms): 1,944 to 3,512 s each on 32 vCPUs (AMD EPYC, Intel Xeon).", "LAK transmission in our DFT code, in which at least one calculation stopped for want of memory (276 atoms): 1,086 s on 32 vCPUs (AMD EPYC 9755).", "LAK transmission in our DFT code, 2 runs (138 to 276 atoms): 213 to 521 s each on one H100.", "LAK transmission in our DFT code (138 atoms): 4,557 s on 32 vCPUs (Intel Xeon).", "r²SCAN relaxation of a bicrystal and its third vector, in our DFT code, 2 runs (72 atoms): 42 to 246 s each on 16 vCPUs (AMD EPYC, Intel Xeon Platinum 8488C).", "r²SCAN relaxation between two leads, in our DFT code (92 atoms): 16 s on one H100.", "r²SCAN transmission in our DFT code (138 atoms): 183 s on one H100.", "PBEsol transmission in our DFT code (138 atoms): 176 s on one H100."]}